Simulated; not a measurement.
{"formula": "Sb4(P2Se6)3", "space_group": "P2_1/c", "property": "point defect", "of": {"defect": "P vacancy", "site": ["P", "4e", 0.2472, 0.6491, 0.6856]}, "method": {"name": "r²SCAN+rVV10 supercell at one k-point, searched from several starting structures in PBEsol, corrected for its size, and set against HSE06's band edges", "program": "VASP 6.6.1, with our DFT code for the band edges and the permittivity, and pydefect 0.10.1 for the correction", "known_error": "This sort of defect wasn't checked systematically, but donors' levels deeper than 0.1 eV were 0.4 eV from measured ones on average, and anion vacancies' 0.6 eV; formation energies were 0.5 eV off for Schottky and Frenkel pairs, nearly all in halides, and a like calculation of neutral oxygen vacancies was 0.8 eV off."}, "notes": ["Charges from +3 to −1 were calculated, in a supercell of 112 atoms whose images lie 12.1 Å apart. There, at one mean-value k-point, away from Γ, VASP relaxed 16 defect structures with PBEsol, and then, with r²SCAN+rVV10, the best at each charge that the defect held. A relaxation stops, often at its first step in the second functional, once it is predicted to gain under 4 meV more in the first or 8 meV in the second, and that gain is counted. One that runs out of steps may have up to 50 meV left. The size correction (after Kumagai and Oba) uses a static permittivity of 13 to 50 by axis. Of three sites it is on the one that is lowest at a charge of +1, by 0.04 and 0.09 eV in PBEsol. Its other charges were started only there, and on another site its levels may differ.", "Only the nearest neighbours are listed, so longer bonds may be left out.", "The remaining notes are on the crystal's structure and ground state.", "The gap in r²SCAN+rVV10 is typically 20 to 30% too narrow, by our tests."], "structure": {"cell": {"a": 9.553, "b": 7.49, "c": 22.884, "beta": 113.64}, "sites": [["Sb", "4e", 0.0531, 0.0906, 0.343], ["Sb", "4e", 0.3896, 0.2129, 0.6422], ["P", "4e", 0.0752, 0.0704, 0.1439], ["P", "4e", 0.2472, 0.6491, 0.6856], ["P", "4e", 0.4229, 0.5477, 0.9513], ["Se", "4e", 0.1255, 0.1526, 0.0608], ["Se", "4e", 0.1483, 0.0537, 0.8811], ["Se", "4e", 0.1491, 0.2258, 0.7176], ["Se", "4e", 0.1578, 0.6498, 0.1077], ["Se", "4e", 0.1985, 0.5766, 0.9575], ["Se", "4e", 0.2242, 0.7487, 0.2698], ["Se", "4e", 0.4327, 0.1423, 0.3829], ["Se", "4e", 0.4739, 0.5356, 0.7025], ["Se", "4e", 0.4823, 0.1834, 0.053]], "relaxed_in": "r²SCAN+rVV10", "starting_structure": "a calculated one from the Materials Project"}, "values": {"host_band_gap_eV": 2.07, "stable_charges": [1, -1], "transition_levels": [{"charges": "+1/-1", "above_valence_band_eV": 1.08, "below_conduction_band_eV": 0.99}], "formation_energy_with_fermi_level_at_valence_band_top_eV": {"+1": 0.07, "0": 1.37, "-1": 2.23}, "formation_energy_with_fermi_level_in_mid_gap_eV": 1.11, "growth_for_these_energies": {"favours_the_defect": "most", "chemical_potentials_from_elements_at_0_K_eV": {"P": -0.35}, "in_equilibrium_with": ["elemental Se", "solid SbSe₂ (structure by analogy)"]}, "opposite_growth": {"chemical_potentials_from_elements_at_0_K_eV": {"P": 0.0}, "in_equilibrium_with": ["elemental P"], "adds_to_formation_energy_eV": 0.36}, "capture_of_a_carrier": {"charge_before": 0, "captures": "electron", "zero_phonon_line_eV": 1.21, "relaxation_energy_eV": 0.6, "mean_phonon_energy_meV": 17, "huang_rhys_factor": 36.6, "classical_barrier_to_nonradiative_capture_eV": 0.15, "emission_peak_if_radiative_eV": 0.61, "emission_width_at_300_K_eV": 0.42}}, "ground_state": {"method": "r²SCAN+rVV10", "program": "our DFT code", "energy_above_hull_meV_per_atom": 0, "magnetic_order": "none"}, "notes_on_the_results": {"notes": ["Aligned by the mean electrostatic potential, HSE06's valence-band top lies 0.24 eV below r²SCAN+rVV10's, and its conduction-band bottom 0.18 eV above r²SCAN+rVV10's, whose gap is 1.65 eV with the supercell's settings. These values leave out spin–orbit coupling, which narrows the ground state's gap by 0.04 eV. Unless it is said below, a deep level stays put while those edges move, so its depth changes by that edge's shift.", "The level (+1/−1) takes more than one electron at once (negative U), and there the charge 0 lies 0.22 eV higher.", "At a charge of +1, one Se atom nearby moves 1.8 Å, into the empty site, and then has 1 P at 2.33 Å and 1 Se at 2.35 Å, and 5 atoms have between them formed 1 P–Se bond of 2.33 Å and 2 Se–Se bonds of 2.35 to 2.47 Å. At a charge of −1, one Se atom nearby moves 1.5 Å towards the site, and then has 1 Se at 2.33 Å and 1 P at 2.34 Å, and 7 atoms have between them formed 1 Se–Se bond of 2.33 Å, 1 P–Se bond of 2.34 Å and 2 Sb–Se bonds of 2.82 to 3.09 Å.", "At a charge of 0 the defect can capture an electron from the conduction-band bottom, which frees 1.21 eV. The atoms then move, by 7.5 amu^½ Å in mass-weighted distance, and give 0.60 eV to phonons, so the emission peaks at 0.61 eV. Of that relaxation, 0.10 eV is the correction for the cell's size, mostly for the ions' polarisation beyond it. The motion and its forces are only those within the cell. By the forces that set off that motion, the phonons' mean energy is 17 meV, and so the Huang–Rhys factor is 37. That makes the band 0.24 eV wide at half its height in the cold, and 0.42 eV at 300 K. The two states' parabolas cross 0.15 eV up, which is the classical barrier to capture without light. Any error in HSE06's gap passes into these energies. This capture is at the level (0/−1), 0.86 eV above the valence-band top and 1.21 eV below the conduction-band bottom. That isn't among the levels above, since the state at a charge of 0 misses being stable by 0.22 eV where it comes nearest. In that state, with one unpaired electron and 71% of the atoms' spin on two Se, one Se atom nearby moves 1.6 Å towards the site, and then has 1 Se at 2.32 Å and 1 P at 2.35 Å, and 5 atoms have between them formed 1 Se–Se bond of 2.32 Å, 1 P–Se bond of 2.35 Å and 1 Sb–Se bond of 3.02 Å. Stiff modes rule the phonons' mean energy, so the Huang–Rhys factor is a lower bound. In our tests in GaN, this method's emission peaks were 0.15 to 0.9 eV too low."]}, "run_times": {"this_property": ["Our DFT code, r²SCAN single point, 2 runs (56 atoms): 18 s (9 k-points) and 47 s (32 k-points) on 16 vCPUs (AMD EPYC).", "Our DFT code, r²SCAN single point with band energies, 4 runs (56 atoms): from 33 s (18 k-points, bands at 4 k-points) to 1.9 min (9 k-points, bands at 32 k-points) on 16 vCPUs, summing to 4.7 min.", "Our DFT code, HSE06 single point with band energies (56 atoms, 4 k-points, bands at 3 k-points): 2.7 h on 32 vCPUs (AMD EPYC).", "Our DFT code, r²SCAN DFPT Γ-point phonons, permittivity and Born charges with their ground state (56 atoms, 12 k-points, 24-point k-mesh for the density and further k-points of its own for the field's response): 22 min on 16 vCPUs (AMD EPYC).", "Our DFT code, r²SCAN DFPT Γ-point phonons with their ground state (56 atoms, 40 k-points): 34 min on 16 vCPUs (AMD EPYC).", "pydefect, finite-size charge corrections, 37 runs: 2 to 13 s each on 4 vCPUs (AMD EPYC), summing to 2.5 min.", "Its runs, timed or not, include those on the perfect crystal, and any on an element, but not those behind its hull of competing phases."]}}